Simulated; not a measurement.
{"formula": "Mn4GaAl", "space_group": "P-1", "property": "Raman spectrum", "method": {"name": "harmonic modes at Γ, from force constants by displacements in r²SCAN", "program": "The DFT code, with our own scripts for the modes and their symmetries", "known_error": "In our tests on 8 metals, half of 23 measured Raman lines were met within 2.1%, but three were 13 to 15% off."}, "notes": ["The lines' areas aren't calculated.", "Scattering by magnons is left out.", "The k-points can move a metal's low modes far: in our tests a denser mesh raised one by half in one metal, and made a large imaginary one real in another.", "The remaining notes are on the crystal's structure and ground state.", "r²SCAN can give a metal moments that are too large, or that the real one lacks, and can choose the wrong order.", "r²SCAN's large moments on Mn made several metals' volumes over 5% too large in our tests."], "caution": "Some of these results are doubtful; see the notes after them.", "structure": {"cell": {"a": 4.478, "b": 4.829, "c": 4.834, "alpha": 95.97, "beta": 105.21, "gamma": 117.47}, "sites": [["Mn", "2i", 0.1708, 0.8394, 0.5019], ["Mn", "2i", 0.3268, 0.6617, 0.9913], ["Ga", "1a", 0, 0, 0], ["Al", "1h", 0.5, 0.5, 0.5]], "relaxed_in": "r²SCAN", "starting_structure": "a calculated one from the Alexandria database"}, "values": {"lines_allowed_by_symmetry": 6, "strongest_line_cm-1": null, "strongest_line_percent_of_area": null, "strongest_line_efficiency_1e-9_per_cm_per_sr": null, "total_efficiency_1e-9_per_cm_per_sr": null, "lines": [{"frequency_cm-1": 155, "symmetry": "Ag", "kinetic_energy_and_motion": "Mn 100%"}, {"frequency_cm-1": 157, "symmetry": "Ag", "kinetic_energy_and_motion": "Mn 100%"}, {"frequency_cm-1": 204, "symmetry": "Ag", "kinetic_energy_and_motion": "Mn 100%"}, {"frequency_cm-1": 216, "symmetry": "Ag", "kinetic_energy_and_motion": "Mn 100%"}, {"frequency_cm-1": 220, "symmetry": "Ag", "kinetic_energy_and_motion": "Mn 100%"}, {"frequency_cm-1": 230, "symmetry": "Ag", "kinetic_energy_and_motion": "Mn 100%"}], "optical_modes_by_where_symmetry_allows_them": {"Raman": "6Ag", "infrared": "9Au"}}, "ground_state": {"method": "r²SCAN", "program": "dft", "energy_above_hull_meV_per_atom": 33, "magnetic_order": "antiferromagnetic"}, "notes_on_the_results": {"notes": ["In r²SCAN the crystal has no gap, so any laser would be in resonance.", "A separate calculation of its harmonic spectrum, by frozen waves, found no imaginary mode at its own wavevectors.", "The remaining notes are on the crystal's structure and ground state.", "The crystal's relaxation began in space group Cmmm with 6 atoms in the primitive cell, and didn't keep that symmetry."]}, "run_times": {"this_property": ["r²SCAN finite-difference Γ-point phonons with their ground state (12 atoms, 528 k-points, spin-polarised): 37 min on 16 vCPUs (AMD EPYC)."]}}